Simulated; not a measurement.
{"material": "ZrO2 with La on 12.5% of the cation sites and compensating vacancies on 3.12% of the O sites, as a (111) film at 0% biaxial strain", "series": ["ZrO2 with 2n La on cation sites and n anion vacancies, in a cell of 32 formula units, as a (111) film at 0% strain: the number n changes", "Fluorite oxides with 4 La on cation sites and 2 anion vacancies, in a cell of 32 formula units, as a (111) film at 0% strain: the host changes", "ZrO2 with 4 X on cation sites and 2 anion vacancies, in a cell of 32 formula units, as a (111) film at 0% strain: the element X changes", "ZrO2 with 4 La on cation sites and 2 anion vacancies, in a cell of 32 formula units, as a (111) film: the strain changes"], "method": "Plane-wave PAW DFT in our DFT code, with static nuclei, in a neutral periodic cell of 32 formula units, Zr28La4O62. Structures were searched with the learned potential PET-MAD, which also proposed the steps, and relaxed on r²SCAN+rVV10's forces at the k-point (¼, ¼, ¼). Values in r²SCAN, PBEsol and LDA are each relaxed again in that functional, on its own lattice, and HSE06's are single points on the r²SCAN+rVV10 structures. Energies, gaps and charges are taken on four k-points that include Γ, after a search for lower electronic states, which also tries spin in the main method, and in the others if the gap is narrow. A gap is between the last filled and the first empty level there, a defect's included. The smooth cutoff is centred at 570 eV, or 510 eV in HSE06. The film is a bulk cell with no surfaces, whose plane is held at this strain from the same composition's stress-free polar phase (positive is tensile). It can stretch and shear out of that plane. The polar phase's long axis is a, its polar and spacer layers alternate along b, and its polar axis is c. Space groups are those of the pure oxides. Each phase was tested for a plateau by relaxing its atoms further, towards 0.001 eV/Å, and then its cell if they moved, and any fall of over 0.5 meV per formula unit was kept. The cations are in one fixed quasi-random arrangement. Coordinations are Hoppe's effective ones, with their weighted bond lengths. PET-MAD tried each compensating vacancy or guest anion on each site in turn, separately in each stress-free phase. With several such vacancies that reaches only a few of their arrangements, so a phase's lowest one may lie several to tens of meV per formula unit under the one that is given. The search for the tetragonal phase leans against forms in which Hf and Zr lose their eighth bond, and of two searches for a sevenfold phase, one that keeps it whole is preferred to one that half collapses. Each rival phase is clamped to the same plane, in the lowest of the orientations that fit it best. The polar phase has the film's named orientation, and is listed again in its own lowest one, which is the fair match for its rivals. Lattices are in the first one's axes. The orientations that are tried follow the pure phase's shape and symmetry, so with dopants or vacancies an untried one can lie lower. Only a second search, over more orientations, found the monoclinic phase. The first search's cell relaxed to a structure nearer to the tetragonal phase, and ended 86.6 meV per formula unit lower in r²SCAN+rVV10. The other methods keep the main one's orientations, which needn't be their lowest, as the functionals differ in how far they favour a denser one. A phase that wasn't found may last in an orientation that fits less well. Two cells' levels are lined up by the mean electrostatic potential at their O atoms. There is no vibrational, surface or interface energy.", "known_errors": ["The checks against measurements give mean differences, for r²SCAN+rVV10 unless another method is named. Our marks were set beforehand. A value's is in brackets, and changes between compositions or stresses have to be within 50% of their size, with 80% going the right way.", "The polar phase's lattice constants, against measured ones of HfO2 with Ce, Y or Zr and of ZrO2: 0.6% off on 16 values (mark 1%). This met our marks.", "The HSE06 gap, against a film of Hf0.5Zr0.5O2: 6% too high on 1 value (mark 10%). This met our marks.", "The tetragonal phase's energy over the monoclinic's at 0 K, against the heats of that change in hot HfO2 and ZrO2: 28% too high on 2 values (mark 30%); the change is 98% off. This missed our marks.", "Whether the dopants with which one lab found a high remanent polarisation (Y, La, Sr, Ba, Nd, Sm and Er) favour polar over monoclinic HfO2, at 6.25%, more than those with a low one (Al, Ga, In, Mg, Co and Ni): 42 of 42 pairs go the right way. This met our marks. The order within either group wasn't tested.", "Which way HfO2's phases move with more Y, Sr, Ba, Mg or Ce, against experiment: 5 of 6 go the right way. This met our marks. The wrong one is Mg's.", "Other dopants weren't checked, nor the effects of vacancies or strain.", "VASP's r²SCAN+rVV10 differs by 6% on 23 energies (of 36 meV per formula unit on average).", "In undoped crystals, on 33 energies (of 47 meV per formula unit on average), the differences from the RPA are 6% for r²SCAN+rVV10, 33% for r²SCAN, 13% for PBEsol, 35% for LDA and 50% for HSE06.", "A doped cell's stress-free phases are searched twice, the second time harder. So a lower form may remain.", "Another quasi-random arrangement of the dopants changed 84 energies between phases by 24% on average, and 28 meV per formula unit at most."], "doubts": ["Some of these results are doubtful; see the notes after them."], "energy_over_the_polar_phase_meV_per_formula_unit": {"monoclinic (P2₁/c)": {"r²SCAN+rVV10": 83.9, "r²SCAN": 81.0, "PBEsol": 80.6, "HSE06": 86.0, "methods_agree_on_the_sign": "yes among these, but the polar phase isn't kept in LDA"}, "antipolar orthorhombic (Pbca)": {"r²SCAN+rVV10": 0.5, "r²SCAN": 3.3, "PBEsol": 3.2, "HSE06": 6.2, "methods_agree_on_the_sign": "too close to tell among these, but the polar phase isn't kept in LDA"}, "tetragonal (P4₂/nmc)": {"r²SCAN+rVV10": -29.6, "r²SCAN": -23.5, "PBEsol": -28.8, "HSE06": -22.2, "methods_agree_on_the_sign": "yes among these, but the polar phase isn't kept in LDA"}, "best-oriented polar": {"r²SCAN+rVV10": 0.0, "r²SCAN": 0.0, "PBEsol": 0.0, "HSE06": 0.0, "methods_agree_on_the_sign": "too close to tell among these, but the polar phase isn't kept in LDA"}}, "lowest_of_these": {"r²SCAN+rVV10": "tetragonal", "r²SCAN": "tetragonal", "PBEsol": "tetragonal", "HSE06": "tetragonal"}, "changes": {"from": "ZrO2 with La on 12.5% of the cation sites and compensating vacancies on 3.12% of the O sites, stress-free", "the monoclinic (P2₁/c) phase's energy over that of the polar phase in the film's named orientation, in meV per formula unit": {"r²SCAN+rVV10": 76.9, "r²SCAN": 89.5, "PBEsol": 87.3, "HSE06": 106.0, "methods_agree_on_the_sign": "yes among these, but the polar phase isn't kept in LDA", "note": "In the other case a cell that this rests on has partly collapsed towards another phase or variant."}, "the antipolar orthorhombic (Pbca) phase's energy over that of the polar phase in the film's named orientation, in meV per formula unit": {"r²SCAN+rVV10": -0.1, "r²SCAN": -0.1, "PBEsol": 0.1, "HSE06": -0.3, "methods_agree_on_the_sign": "too close to tell among these, but the polar phase isn't kept in LDA", "note": "In the other case a cell that this rests on has partly collapsed towards another phase or variant. Its record lists a further doubt on this."}, "the tetragonal (P4₂/nmc) phase's energy over that of the polar phase in the film's named orientation, in meV per formula unit": {"r²SCAN+rVV10": 1.7, "r²SCAN": 1.8, "PBEsol": 2.0, "HSE06": 2.1, "methods_agree_on_the_sign": "too close to tell among these, but the polar phase isn't kept in LDA", "note": "In the other case a cell that this rests on has partly collapsed towards another phase or variant."}, "the polar phase's gap, in eV": {"r²SCAN+rVV10": -0.01, "r²SCAN": 0.0, "PBEsol": 0.0, "HSE06": 0.0, "methods_agree_on_the_sign": "too close to tell among these, but the polar phase isn't kept in LDA", "note": "In the other case a cell that this rests on has partly collapsed towards another phase or variant."}, "the polar phase's last filled and first empty levels, in eV": {"HSE06": [0.0, 0.0]}}, "phases": {"polar orthorhombic (Pca2₁)": {"search": "PET-MAD relaxed 17 starts, of which 17 kept this phase, and r²SCAN+rVV10 refined 1.", "r²SCAN+rVV10": {"a_b_c_A": [5.271, 5.144, 5.201], "angles_deg": [89.9, 90.0, 90.0], "volume_per_cation_site_A3": 35.25, "by_element": {"La": {"coordination": 7.3, "bond_A": 2.43, "bader_charge_e": 2.15}, "Zr": {"coordination": 6.5, "bond_A": 2.146, "bader_charge_e": 2.68}, "O": {"coordination": 3.3, "bond_A": 2.162, "bader_charge_e": -1.35}}, "mean_anion_shifts_from_fluorite_A": {"tetragonal_along_a": 0.259, "polar_along_c": 0.178, "antipolar_along_c": 0.166}, "mean_stress_in_the_plane_GPa": 0.4, "rms_shift_from_the_pure_phase_A": 0.31}, "r²SCAN": {"a_b_c_A": [5.292, 5.154, 5.213], "angles_deg": [89.9, 90.0, 90.0]}, "PBEsol": {"a_b_c_A": [5.254, 5.13, 5.187], "angles_deg": [89.9, 90.0, 90.0]}, "gap_eV": {"r²SCAN+rVV10": 4.04, "r²SCAN": 4.09, "PBEsol": 3.57, "HSE06": 5.16}, "lowest_sites_found": [{"what": "anion vacancy", "bonded_sites": ["Zr", "Zr", "Zr"], "nearest_dopant_A": 3.5, "nearest_vacancy_A": 4.8}, {"what": "anion vacancy", "bonded_sites": ["Zr", "Zr", "Zr"], "nearest_dopant_A": 3.7, "nearest_vacancy_A": 4.8}]}, "monoclinic (P2₁/c)": {"search": "PET-MAD relaxed 15 starts, of which 4 kept this phase, and r²SCAN+rVV10 refined 4.", "r²SCAN+rVV10": {"a_b_c_A": [5.154, 5.336, 5.047], "angles_deg": [89.4, 93.0, 89.2], "volume_per_cation_site_A3": 34.65, "by_element": {"La": {"coordination": 6.7, "bond_A": 2.397, "bader_charge_e": 2.15}, "Zr": {"coordination": 6.4, "bond_A": 2.128, "bader_charge_e": 2.66}, "O": {"coordination": 3.2, "bond_A": 2.137, "bader_charge_e": -1.34}}, "mean_stress_in_the_plane_GPa": -6.3}, "r²SCAN": {"a_b_c_A": [5.182, 5.346, 5.059], "angles_deg": [89.4, 93.0, 89.1]}, "PBEsol": {"a_b_c_A": [5.139, 5.326, 5.03], "angles_deg": [89.4, 93.1, 89.1]}, "LDA": {"a_b_c_A": [5.081, 5.29, 4.995], "angles_deg": [89.4, 93.1, 89.2]}, "gap_eV": {"r²SCAN+rVV10": 4.08, "r²SCAN": 4.13, "PBEsol": 3.57, "LDA": 3.52, "HSE06": 5.16}, "last_filled_and_first_empty_levels'_shifts_from_the_polar_phase_eV": {"HSE06": [-0.09, -0.09]}, "lowest_sites_found": [{"what": "anion vacancy", "bonded_sites": ["La", "Zr", "Zr"], "nearest_dopant_A": 2.1, "nearest_vacancy_A": 5.6}, {"what": "anion vacancy", "bonded_sites": ["Zr", "Zr", "Zr"], "nearest_dopant_A": 3.5, "nearest_vacancy_A": 5.6}]}, "antipolar orthorhombic (Pbca)": {"search": "PET-MAD relaxed 22 starts, of which 22 kept this phase, and r²SCAN+rVV10 refined 4.", "r²SCAN+rVV10": {"a_b_c_A": [5.263, 5.14, 5.181], "angles_deg": [90.2, 90.3, 90.1], "volume_per_cation_site_A3": 35.04, "by_element": {"La": {"coordination": 7.1, "bond_A": 2.427, "bader_charge_e": 2.15}, "Zr": {"coordination": 6.6, "bond_A": 2.147, "bader_charge_e": 2.68}, "O": {"coordination": 3.3, "bond_A": 2.162, "bader_charge_e": -1.35}}, "mean_stress_in_the_plane_GPa": 0.1}, "r²SCAN": {"a_b_c_A": [5.278, 5.153, 5.194], "angles_deg": [90.1, 90.3, 90.2]}, "PBEsol": {"a_b_c_A": [5.244, 5.13, 5.167], "angles_deg": [90.1, 90.3, 90.1]}, "gap_eV": {"r²SCAN+rVV10": 4.04, "r²SCAN": 4.06, "PBEsol": 3.58, "HSE06": 5.16}, "last_filled_and_first_empty_levels'_shifts_from_the_polar_phase_eV": {"HSE06": [-0.02, -0.03]}, "lowest_sites_found": [{"what": "anion vacancy", "bonded_sites": ["Zr", "Zr", "Zr"], "nearest_dopant_A": 4.3, "nearest_vacancy_A": 2.9}, {"what": "anion vacancy", "bonded_sites": ["Zr", "Zr", "Zr", "Zr"], "nearest_dopant_A": 4.5, "nearest_vacancy_A": 2.9}]}, "tetragonal (P4₂/nmc)": {"search": "PET-MAD relaxed 19 starts, of which 19 kept this phase, and r²SCAN+rVV10 refined 3.", "r²SCAN+rVV10": {"a_b_c_A": [5.23, 5.165, 5.164], "angles_deg": [90.1, 90.8, 90.2], "volume_per_cation_site_A3": 34.87, "by_element": {"La": {"coordination": 7.6, "bond_A": 2.44, "bader_charge_e": 2.15}, "Zr": {"coordination": 6.7, "bond_A": 2.16, "bader_charge_e": 2.69}, "O": {"coordination": 3.4, "bond_A": 2.177, "bader_charge_e": -1.35}}, "mean_stress_in_the_plane_GPa": 1.3, "rms_shift_from_the_pure_phase_A": 0.27, "share_of_Hf_and_Zr_with_eight_bonds_of_those_that_vacancies_allow": 0.76}, "r²SCAN": {"a_b_c_A": [5.252, 5.175, 5.176], "angles_deg": [90.1, 90.8, 90.2]}, "PBEsol": {"a_b_c_A": [5.205, 5.15, 5.153], "angles_deg": [90.0, 90.9, 90.3]}, "LDA": {"a_b_c_A": [5.154, 5.113, 5.112], "angles_deg": [90.1, 90.9, 90.3]}, "gap_eV": {"r²SCAN+rVV10": 4.31, "r²SCAN": 4.34, "PBEsol": 3.83, "LDA": 3.85, "HSE06": 5.46}, "last_filled_and_first_empty_levels'_shifts_from_the_polar_phase_eV": {"HSE06": [-0.16, 0.14]}, "lowest_sites_found": [{"what": "anion vacancy", "bonded_sites": ["Zr", "Zr", "Zr", "Zr"], "nearest_dopant_A": 4.1, "nearest_vacancy_A": 6.2}, {"what": "anion vacancy", "bonded_sites": ["Zr", "Zr", "Zr", "Zr"], "nearest_dopant_A": 4.1, "nearest_vacancy_A": 6.2}]}, "best-oriented polar": {"search": "PET-MAD relaxed 22 starts, of which 22 kept this phase, and r²SCAN+rVV10 refined 4.", "r²SCAN+rVV10": {"a_b_c_A": [5.271, 5.144, 5.201], "angles_deg": [89.9, 90.0, 90.0], "volume_per_cation_site_A3": 35.25, "by_element": {"La": {"coordination": 7.3, "bond_A": 2.43, "bader_charge_e": 2.15}, "Zr": {"coordination": 6.5, "bond_A": 2.146, "bader_charge_e": 2.68}, "O": {"coordination": 3.3, "bond_A": 2.162, "bader_charge_e": -1.35}}, "mean_stress_in_the_plane_GPa": 0.4}, "r²SCAN": {"a_b_c_A": [5.292, 5.154, 5.213], "angles_deg": [89.9, 90.0, 90.0]}, "PBEsol": {"a_b_c_A": [5.254, 5.13, 5.187], "angles_deg": [89.9, 90.0, 90.0]}, "gap_eV": {"r²SCAN+rVV10": 4.04, "r²SCAN": 4.09, "PBEsol": 3.57, "HSE06": 5.16}, "last_filled_and_first_empty_levels'_shifts_from_the_polar_phase_eV": {"HSE06": [0.0, 0.0]}}, "non-polar orthorhombic (Pbcn)": {"not_found": "It wasn't found without stress, so it wasn't tried as a film."}}, "r²SCAN+rVV10_structure_of_the_polar_phase": {"cell_A": [[10.542, 0.007, 0.011], [-0.007, 10.287, 0.011], [-0.007, 0.007, 10.401]], "fractional_positions": {"La": "0.0003 0.9915 0.0000; 0.2478 0.5076 0.2651; 0.4972 0.5003 0.5086; 0.4997 0.7586 0.7510", "Zr": "0.0170 0.0083 0.4884; 0.9870 0.2424 0.2467; 0.9871 0.2419 0.7528; 0.0154 0.5042 0.0070; 0.0058 0.5057 0.5130; 0.9829 0.7372 0.2549; 0.0055 0.7374 0.7584; 0.2359 0.0058 0.2459; 0.2337 0.0070 0.7430; 0.2626 0.2376 0.9937; 0.2649 0.2380 0.4977; 0.2377 0.5037 0.7535; 0.2679 0.7351 0.0029; 0.2403 0.7526 0.5195; 0.5095 0.0101 0.9919; 0.5290 0.0254 0.5029; 0.4804 0.2371 0.2362; 0.4880 0.2461 0.7504; 0.5137 0.5010 0.9993; 0.4998 0.7512 0.2395; 0.7326 0.0097 0.2392; 0.7431 0.0150 0.7595; 0.7640 0.2519 0.0058; 0.7726 0.2450 0.4929; 0.7357 0.5058 0.2496; 0.7448 0.5078 0.7528; 0.7556 0.7377 0.9933; 0.7425 0.7413 0.4848", "O": "0.1368 0.1419 0.1243; 0.1207 0.1489 0.3724; 0.1371 0.1329 0.6193; 0.1194 0.1396 0.8624; 0.0683 0.4015 0.1711; 0.1751 0.4100 0.4587; 0.0685 0.4060 0.6878; 0.1811 0.4009 0.9273; 0.1272 0.6554 0.1260; 0.0978 0.6487 0.3930; 0.1302 0.6319 0.6350; 0.1165 0.6297 0.8816; 0.0726 0.9016 0.1956; 0.1793 0.9116 0.4169; 0.0831 0.8830 0.6399; 0.1614 0.8715 0.8795; 0.3842 0.1013 0.1179; 0.3774 0.0838 0.3721; 0.3953 0.1259 0.6168; 0.3617 0.1064 0.8641; 0.3319 0.3350 0.1506; 0.4051 0.3330 0.3917; 0.3306 0.3527 0.6632; 0.4328 0.3387 0.9186; 0.4004 0.6185 0.1246; 0.3698 0.6889 0.3868; 0.3595 0.6219 0.6371; 0.3638 0.6004 0.8880; 0.3273 0.8484 0.1734; 0.3505 0.8865 0.6248; 0.4038 0.8598 0.9277; 0.6320 0.1408 0.1203; 0.6229 0.1388 0.3716; 0.6380 0.1475 0.6221; 0.6142 0.1352 0.8686; 0.5725 0.4030 0.1695; 0.6834 0.3924 0.4118; 0.5833 0.4044 0.6963; 0.6843 0.4062 0.9273; 0.6403 0.6425 0.1241; 0.6174 0.6394 0.3652; 0.6515 0.6325 0.6227; 0.6237 0.6293 0.8826; 0.5826 0.9017 0.1422; 0.6230 0.8836 0.3791; 0.6533 0.8957 0.6206; 0.6537 0.8926 0.8965; 0.8738 0.1183 0.1339; 0.8663 0.1057 0.3750; 0.8912 0.0975 0.6296; 0.8555 0.1303 0.8746; 0.8249 0.3506 0.1696; 0.9354 0.3426 0.4193; 0.8310 0.3550 0.6575; 0.9296 0.3509 0.9191; 0.8829 0.6108 0.1295; 0.8575 0.6049 0.3800; 0.8869 0.6378 0.6307; 0.8725 0.6160 0.8833; 0.8308 0.8577 0.1396; 0.8990 0.8542 0.4193; 0.8801 0.8698 0.8322"}}, "notes_on_the_results": {"doubts": ["The cell that is listed as the polar phase is strongly distorted, and lies 39% of the way to the tetragonal phase. The other energies count from it.", "In LDA, the polar phase relaxed to a structure nearer to the cubic phase. It ended 0.27 Å rms from the pure cubic phase, with 1 atom over 0.7 Å from its sites, and 14% of the way to the polar phase.", "The cell that is listed as the monoclinic phase is strongly distorted, and lies 28% of the way to the antipolar phase.", "In LDA, the antipolar phase distorted past our own limits for counting it as that phase. It ended 0.37 Å rms from the pure antipolar phase, with 6 atoms over 0.7 Å from its sites, and 35% of the way to the cubic phase.", "The cell that is listed as the best-oriented polar phase is strongly distorted, and lies 39% of the way to the tetragonal phase.", "In LDA, the best-oriented polar phase relaxed to a structure nearer to the cubic phase. It ended 0.27 Å rms from the pure cubic phase, with 1 atom over 0.7 Å from its sites, and 14% of the way to the polar phase."]}, "run_times": ["one phase's search with PET-MAD, and its r²SCAN+rVV10 relaxations in our DFT code, 5 runs (94 atoms): 1,228 to 3,048 s each on 4 vCPUs (AMD EPYC).", "one phase's search with PET-MAD, and its r²SCAN+rVV10 relaxations in our DFT code, 5 runs (94 atoms): 2,036 to 3,529 s each on 8 vCPUs (AMD EPYC).", "tighter r²SCAN+rVV10 relaxations of the phases in our DFT code, 6 runs (94 atoms): 48 to 91 s each on 8 vCPUs (AMD EPYC, AMD EPYC 9755, Intel Xeon).", "one phase's r²SCAN+rVV10 relaxations in our DFT code as a clamped film, with starts and steps from PET-MAD, 6 runs (94 atoms): 154 to 625 s each on 8 vCPUs (AMD EPYC, AMD EPYC 9755, Intel Xeon).", "r²SCAN+rVV10 single points in our DFT code, with a search for lower electronic states and Bader charges (94 atoms): 1,113 s on 8 vCPUs (Intel Xeon).", "the phases, bands and saddle relaxed again in r²SCAN, in our DFT code, with steps from PET-MAD, 2 runs (94 atoms): 85 to 338 s each on 8 vCPUs (AMD EPYC, AMD EPYC 9755).", "tighter r²SCAN relaxations of the phases in our DFT code, 2 runs (94 atoms): 59 to 359 s each on 8 vCPUs (AMD EPYC 9755, Intel Xeon).", "r²SCAN single points in our DFT code, with a search for lower electronic states (94 atoms): 443 s on 8 vCPUs (Intel Xeon).", "the phases, bands and saddle relaxed again in PBEsol, in our DFT code, with steps from PET-MAD, 2 runs (94 atoms): 70 to 215 s each on 8 vCPUs (AMD EPYC, AMD EPYC 9755).", "tighter PBEsol relaxations of the phases in our DFT code, 2 runs (94 atoms): 44 to 185 s each on 8 vCPUs (AMD EPYC 9755, Intel Xeon).", "PBEsol single points in our DFT code, with a search for lower electronic states (94 atoms): 100 s on 8 vCPUs (Intel Xeon).", "the phases, bands and saddle relaxed again in LDA, in our DFT code, with steps from PET-MAD, 2 runs (94 atoms): 74 to 353 s each on 8 vCPUs (AMD EPYC, AMD EPYC 9755).", "tighter LDA relaxations of the phases in our DFT code, 2 runs (94 atoms): 42 to 57 s each on 8 vCPUs (AMD EPYC 9755, Intel Xeon).", "LDA single points in our DFT code, with a search for lower electronic states (94 atoms): 70 s on 8 vCPUs (AMD EPYC).", "HSE06 single points in our DFT code, with a search for lower electronic states, 2 runs (94 atoms): 40 to 78 s each on one H100."]}